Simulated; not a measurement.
{"formula": "Y2Si2O7", "space_group": "P-1", "property": "orbital make-up of the electronic states", "method": {"name": "r²SCAN, with Löwdin's projections of the states", "program": "our DFT code", "known_error": "In our tests on 61 crystals, our DFT code and VASP agreed within 0.05 eV on a centre and 1 point on a share nine times in ten, but another choice of orbitals often changes a share by 10 to 60% of itself, and typically moves a centre by 0.1 eV, or by 0.3 for an early metal's d and 0.7 for a metal's p."}, "notes": ["Our DFT code projects the states on free atoms' orbitals, made orthogonal by Löwdin's method, and our own script averages over energy, so counts and shares are approximate.", "A shell's centre is the mean energy of the middle 80% of its filled states, over all its element's atoms, and its marks are the means around their 10% and 90% points. Its count includes its share of the bonds, so a formally empty shell has one too.", "What a shell has below the lowest energy that is counted, as in the 2s bands of N, O and F, is left out, so its count can be short.", "Energies are from the valence-band top, and states are counted down to −12 eV. A shell may have gaps between its marks, so its centre is a mean and needn't be a level. Weight in a distant band can pull a mark far out, and the centre too.", "The shares of the highest filled and the lowest empty state are means over any states that are degenerate with them. Those within 0.3 eV can differ, since a flatter band nearby can outweigh that state.", "The rest of the states lies in shells that aren't named, such as most elements' outer s, or in no orbital, as between the atoms. At the lowest empty state it is so large that the named shells are a poor description. Most metals' empty p shells aren't projected on, so their neighbours' counts and shares take in part of that weight.", "The d shell of Y is wide enough to take in part of the neighbours' states, so its weight in the filled states can be too high.", "The remaining notes are on the crystal's structure and ground state.", "A real form can lie above another if it is made at high pressure or temperature. DFT can also misrank two forms, as r²SCAN puts rutile above anatase, and hcp Co above bcc.", "The gap in r²SCAN is typically 20 to 30% too narrow, by our tests."], "caution": "The crystal's structure or ground state is in some doubt; see the notes after the results.", "structure": {"cell": {"a": 6.608, "b": 6.637, "c": 12.031, "alpha": 94.32, "beta": 91.03, "gamma": 91.83}, "sites": [["Y", "2i", 0.0496, 0.328, 0.1155], ["Y", "2i", 0.1168, 0.0909, 0.3584], ["Y", "2i", 0.3278, 0.8264, 0.1086], ["Y", "2i", 0.3693, 0.219, 0.6332], ["Si", "2i", 0.1442, 0.6262, 0.3808], ["Si", "2i", 0.1549, 0.1486, 0.8844], ["Si", "2i", 0.3775, 0.7251, 0.5947], ["Si", "2i", 0.4882, 0.6659, 0.8247], ["O", "2i", -0.0001, 0.6671, 0.0816], ["O", "2i", 0.0026, 0.9858, 0.8145], ["O", "2i", 0.0372, 0.2283, 0.5753], ["O", "2i", 0.0738, 0.4176, 0.3122], ["O", "2i", 0.2274, 0.9041, 0.6233], ["O", "2i", 0.2318, 0.0841, 0.0041], ["O", "2i", 0.288, 0.7811, 0.3136], ["O", "2i", 0.2863, 0.5741, 0.4897], ["O", "2i", 0.3003, 0.7058, 0.9057], ["O", "2i", 0.3478, 0.212, 0.8141], ["O", "2i", 0.3548, 0.488, 0.1261], ["O", "2i", 0.3823, 0.1373, 0.2114], ["O", "2i", 0.402, 0.569, 0.6947], ["O", "2i", 0.4142, 0.1732, 0.447]], "relaxed_in": "r²SCAN", "starting_structure": "a measured one from the Crystallography Open Database"}, "values": {"filled_shells": {"Y 4d": {"electrons_per_atom": 1.1, "centre_eV": -3.13, "lower_mark_eV": -5.3, "upper_mark_eV": -1.2}, "Si 3p": {"electrons_per_atom": 0.9, "centre_eV": -4.3, "lower_mark_eV": -6.1, "upper_mark_eV": -2.3}, "O 2p": {"electrons_per_atom": 5.1, "centre_eV": -2.66, "lower_mark_eV": -5.4, "upper_mark_eV": -0.8}}, "shares_within_0.3_eV_of_the_valence_band_top_percent": {"O 2p": 95, "Y 4d": 3, "the rest": 2}, "shares_within_0.3_eV_of_the_conduction_band_bottom_percent": {"Y 4d": 70, "O 2p": 7, "Si 3p": 2, "the rest": 21}, "shares_of_the_highest_filled_state_percent": {"O 2p": 97, "Y 4d": 1, "the rest": 2}, "shares_of_the_lowest_empty_state_percent": {"Y 4d": 30, "O 2p": 4, "Si 3p": 1, "the rest": 65}}, "ground_state": {"method": "r²SCAN", "program": "our DFT code", "energy_above_hull_meV_per_atom": 7, "magnetic_order": "none"}, "notes_on_the_results": {"notes": ["The remaining notes are on the crystal's structure and ground state.", "The crystal lies 7 meV per atom above another structure of this formula, a measured one (COD 2013549) in space group C2/m."]}, "run_times": {"this_property": ["Our DFT code, r²SCAN single point with density of states (44 atoms, 48 k-points, 405-point k-mesh for the density of states): 4.5 min on 16 vCPUs (AMD EPYC)."]}}